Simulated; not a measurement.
{"formula": "RbK2BiCl6", "space_group": "R3", "property": "electric field gradients and quadrupole couplings", "method": {"name": "r²SCAN+rVV10", "program": "dft", "known_error": "In our tests on 74 crystals, 83 quadrupole couplings of various elements lay typically 10% from the measured ones, and within 25% four times in five, though small ones can be far off."}, "notes": ["The gradients are for atoms at rest. Vzz is the tensor's principal value of largest size. A coupling is the size of eQVzz/h, for the isotope's tabulated quadrupole moment Q (Stone, IAEA, INDC(NDS)-0833, 2021, and for Bi arXiv:2503.19488). A site's number counts its element's sites in the structure's order. The gradients are calculated with harder PAW data than usual, which can change the gradients at elements other than Bi by about a tenth.", "Spin–orbit coupling is left out, which can move the gradients at and beside Bi. In our tests it moved some heavy elements' by next to nothing, and Bi's in Bi₂Se₃ by over half.", "The remaining notes are on the crystal's structure and ground state.", "Without spin–orbit coupling, the gap in r²SCAN+rVV10 of a compound of Pb, Bi or Po can be far wider than the real one, as it is in PbTe and Bi₂Te₃.", "With spin–orbit coupling a gap in r²SCAN+rVV10 is usually too narrow, so it needn't be nearer the real one than the gap without."], "caution": "The crystal's structure or ground state is in some doubt; see the notes after the results.", "structure": {"cell": {"a": 7.753, "c": 19.614}, "sites": [["Rb", "3a", 0, 0, 0], ["K", "3a", 0, 0, 0.2089], ["K", "3a", 0, 0, 0.7227], ["Bi", "3a", 0, 0, 0.5128], ["Cl", "9b", -0.0026, 0.7286, 0.5998], ["Cl", "9b", 0.0486, 0.3436, 0.1085]], "relaxed_in": "r²SCAN+rVV10", "starting_structure": "a calculated one from the Alexandria database"}, "values": {"sites": {"Rb": {"Vzz_1e21_V_per_m2": 1.74, "asymmetry": 0.0, "isotope": "87Rb", "quadrupole_coupling_size_MHz": 5.61, "highest_NQR_line_MHz": 2.81}, "K1": {"Vzz_1e21_V_per_m2": 1.27, "asymmetry": 0.0, "isotope": "39K", "quadrupole_coupling_size_MHz": 1.85, "highest_NQR_line_MHz": 0.926}, "K2": {"Vzz_1e21_V_per_m2": 0.49, "asymmetry": 0.0, "isotope": "39K", "quadrupole_coupling_size_MHz": 0.721, "highest_NQR_line_MHz": 0.36}, "Bi": {"Vzz_1e21_V_per_m2": -1.02, "asymmetry": 0.0, "Vzz_axis": "along c", "isotope": "209Bi", "quadrupole_coupling_size_MHz": 10.4, "highest_NQR_line_MHz": 1.73}, "Cl1": {"Vzz_1e21_V_per_m2": 9.57, "asymmetry": 0.1, "isotope": "35Cl", "quadrupole_coupling_size_MHz": 18.9, "highest_NQR_line_MHz": 9.47}, "Cl2": {"Vzz_1e21_V_per_m2": 8.42, "asymmetry": 0.13, "isotope": "35Cl", "quadrupole_coupling_size_MHz": 16.6, "highest_NQR_line_MHz": 8.34}}}, "ground_state": {"method": "r²SCAN+rVV10", "program": "dft", "energy_above_hull_meV_per_atom": 45, "magnetic_order": "none"}, "notes_on_the_results": {"notes": ["By Löwdin's projections, Bi's p orbital along the axis of Vzz holds 0.60 electrons, and the two across it 0.60 each on average. These counts move charge from anions to cations, so they compare only between sites with like neighbours, and to about 0.03 electron. In our tests an imbalance of under 0.2 electron followed the gradient poorly.", "The remaining notes are on the crystal's structure and ground state.", "Another structure of this formula, one built by analogy with a form of CsK₂BiCl₆, in space group C2/c, lies 40 meV per atom below the crystal."]}, "run_times": {"this_property": ["r²SCAN+rVV10 single point with electric field gradients (10 atoms, 5×5×5 k-mesh, 800 eV cutoff): 62 s on 4 vCPUs (AMD EPYC).", "r²SCAN+rVV10 single point (10 atoms, 5×5×5 k-mesh): 58 s on 4 vCPUs (Intel Xeon).", "Together these used 8.0 vCPU-minutes."]}}